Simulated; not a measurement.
{"formula": "Rh2InSn2", "space_group": "Pmmn", "property": "relaxed structure and formation energy", "method": {"name": "r²SCAN", "program": "dft", "known_error": "On alloys and other crystals with few anions or none in our tests, it missed measured formation enthalpies by 0.05 eV per atom and volumes by 1.5% on average. Its competing phases and elements may have used any of our builds. Put on one zero, their energies agreed within 0.13 meV per atom in nine of ten, but about one magnetic run in fifty ended in another state."}, "notes": ["A learned potential took the relaxation's first steps, and DFT finished it. No distortion of lower symmetry was looked for, except any that an order of spins or orbitals brings, so the crystal may be unstable against one.", "The values with spin–orbit coupling rest on a further run, with no atom moved. All the others leave it out.", "The hull is built from a list of measured and predicted phases of these elements, in the same method. Most of those were relaxed by a learned potential and then loosely by DFT, which in a few left the potential's cell as it was.", "In our tests the cohesive energies of 22 transition metals missed by 0.4 eV per atom on average, and a compound carries its elements' errors in proportion.", "The states at the Fermi level are averaged over about 0.1 eV.", "A label such as Rh1 counts that element's sites, in the structure's order.", "The formation energy is relative to fcc Rh, tetragonal In and grey Sn.", "Our list of phases has no other structure of this formula, so none was compared.", "r²SCAN puts grey tin, the reference for Sn, about 0.1 eV per atom too far below white tin, the metal (against the real difference in Mehl et al., arXiv:2010.07168). So a metal's formation energy can be about 0.1 eV too high for each Sn atom, as our fit to measured intermetallics also finds, with a wide scatter. That changes its energy above the hull only where elemental Sn is a competing phase."], "values": {"formation_energy_eV_per_atom": -0.429, "energy_above_hull_meV_per_atom": 44, "cohesive_energy_eV_per_atom": 4.39, "band_gap_eV": 0.0, "states_at_fermi_level_per_eV_per_atom": 0.42, "unenhanced_sommerfeld_coefficient_mJ_per_K2_per_mol_of_atoms": 1.0, "density_g_per_cm3": 9.55, "volume_Å3_per_atom": 19.4, "magnetic_order": "none", "formation_energy_with_spin_orbit_eV_per_atom": -0.426, "band_gap_with_spin_orbit_eV": 0.0, "states_at_fermi_level_with_spin_orbit_per_eV_per_atom": 0.43, "dimensions_of_bonding": 3, "is_polar": false, "nearest_neighbours_Å": {"Rh–Sn": 2.71, "Rh–In": 2.73}, "neighbours": {"Rh1": "4 Sn (2 at 2.72 and 2 at 2.85 Å), 4 In (2 at 2.79 and 2 at 2.84 Å) and 5 Rh (1 at 3.15 and 4 at 3.17 Å)", "Rh2": "6 Sn (2 at 2.71 and 4 at 2.76 Å), 2 In at 2.73 Å and 1 Rh at 3.15 Å", "In": "6 Rh (2 at 2.73, 2 at 2.79 and 2 at 2.84 Å) and 5 Sn (1 at 3.10 and 4 at 3.16 Å)", "Sn1": "4 Rh at 2.76 Å, 1 In at 3.10 Å and 5 Sn (4 at 3.17 and 1 at 3.23 Å)", "Sn2": "6 Rh (2 at 2.71, 2 at 2.72 and 2 at 2.85 Å), 4 In at 3.16 Å and 1 Sn at 3.23 Å"}, "lowest_mixture_of_other_formulas": [{"formula": "Rh3In3Sn4", "space_group": "Im-3m", "share_of_atoms": 0.476, "formation_energy_eV_per_atom": -0.452, "structure_is_from": "our own calculations"}, {"formula": "RhSn", "space_group": "Pnma", "share_of_atoms": 0.419, "formation_energy_eV_per_atom": -0.488, "structure_is_by_analogy": true}, {"formula": "Rh5In6", "space_group": "P-3m1", "share_of_atoms": 0.105, "formation_energy_eV_per_atom": -0.512, "structure_is_from": "our own calculations"}], "energy_above_that_mixture_meV_per_atom": 44}, "structure": {"origin_choice": 2, "cell": {"a": 4.417, "b": 4.533, "c": 9.691}, "sites": [["Rh", "2a", 0.25, 0.25, 0.0078], ["Rh", "2a", 0.25, 0.25, 0.3331], ["In", "2b", 0.25, 0.75, 0.176], ["Sn", "2b", 0.25, 0.75, 0.4963], ["Sn", "2b", 0.25, 0.75, 0.8291]], "relaxed_in": "r²SCAN", "before_relaxation": {"source": "a calculated one from the Alexandria database", "space_group": "Pmmn", "origin_choice": 2, "cell": {"a": 4.456, "b": 4.588, "c": 9.78}, "sites": [["Rh", "2a", 0.25, 0.25, 0.0066], ["Rh", "2a", 0.25, 0.25, 0.3338], ["In", "2b", 0.25, 0.75, 0.1766], ["Sn", "2b", 0.25, 0.75, 0.4957], ["Sn", "2b", 0.25, 0.75, 0.8291]]}}, "notes_on_the_results": {"notes": ["The RhSn in the mixture lies 27 meV per atom below a measured form, which is in space group P2_13 (COD 1538742).", "The relaxed crystal is itself among the listed phases, one from Alexandria.", "No lower state came from starting with parallel or opposed spins."]}, "run_times": {"relaxation_and_ground_state": ["The learned potential PET-MAD, first guess at the structure, which DFT may not use (10 atoms): 11 s on 4 vCPUs (AMD EPYC).", "r²SCAN single point, 10 runs (10 atoms): from 7 s (168 k-points, light settings) to 25 s (168 k-points, spin-polarised, light settings) on 4 vCPUs (AMD EPYC), summing to 2.5 min.", "r²SCAN single point, 4 runs (20 atoms, spin-polarised, light settings): from 12 s (80 k-points) to 21 s (84 k-points) on 16 vCPUs (AMD EPYC), summing to 67 s.", "r²SCAN relaxation, 2 runs (10 atoms): 12 s (196 k-points, 5 steps) and 16 s (486 k-points, 4 steps) on 16 vCPUs (AMD EPYC).", "r²SCAN single point with band energies (10 atoms, 252 k-points, bands at 228 k-points): 12 s on 16 vCPUs (AMD EPYC).", "r²SCAN single point with density of states (10 atoms, 147 k-points, 1,176-point k-mesh for the density of states): 11 s on 16 vCPUs (AMD EPYC).", "r²SCAN+SOC single point with density of states (10 atoms, 147 k-points, 1,176-point k-mesh for the density of states): 46 s on 16 vCPUs (AMD EPYC).", "Together these used 55 vCPU-minutes."]}}